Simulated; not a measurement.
{"title": "The resistivity that dilute O adds to VSi2", "method": "Plane-wave PAW DFT in our DFT code, at 570 eV with a Fermi–Dirac smearing of 0.1 eV. In a small cell of 72 sites, r²SCAN relaxed each defect from one or more shaken starts with no symmetry, and the lowest end was searched for lower electronic and magnetic states in each functional but LAK, which is run without spin, and only where r²SCAN finds no moment. A moment that gains under 0.01 eV is dropped. That form, and up to two within 0.2 eV of it, were then relaxed with their symmetry held in a large cell of 243 sites at the crystal's own lattice, which chose between them. The resistivity is that of a lone defect in the infinite metal, to all orders in the large cell's self-consistent potential (on 4×4×4 k-points), and is averaged over its equivalent sites and orientations. One at.% is one defect for each 100 of the crystal's atoms. Between the sites, a separate search in that small cell began from the host's own relaxed interstitials, with the guest in the place of a neighbouring host atom. Up to five of its lowest new ends were further starts, and were ranked in the large cell too. One is taken if it's lower by about 0.02 eV or more. PBEsol, RPBE and LAK take the same structure, scaled to their own volume of the crystal. It's the cold, dilute limit, with no phonons, clusters or Kondo effect, and with no spin–orbit coupling unless that is named.", "our tests": "In our r²SCAN tests on about ten symmetric defects in six good metals, a denser mesh or a smearing of 0.04 eV changed the resistivity by at most 2%, and a cell of half the size by at most 4% (or 5% for one very weak scatterer). On 28 impurities' places, about twice as many fresh starts of the same kinds found nothing lower by more than about 0.01 eV, but other kinds of start often did. The functionals' spread is no bound on the error. Every guest between the sites also had a separate search, which began with it in a host atom's place. That found a lower form for about one in twelve, all in compounds, and their records give that form or tell of it. About half of all the guests between the sites also had a wider search in VASP, which led to a form lower than ours for about 4% of them, so some of the rest probably have one too. Where H, B, C, N, O, F, P, S, Cl or Ar stands for a host atom, it was also searched from farther off that site. That found a lower form or pair at about one site in five, as their records say. Other guests had that search only in a few roomy hosts. About 600 of the searched sites also had a wider search in VASP, which led to a still lower form or pair at about 4% of them, so some of the rest probably have one too.", "lab check": "This method passed its lab check on elemental metals. The main method differed from the measured residual resistivities of 67 solutes and vacancies, in 12 elemental metals, by 30% on average, where our limit for passing is 35%. The 6 vacancies were off by a factor of 1.6 on average (5 too high), and the 12 solutes in cobalt by a factor of 1.6 on average (11 too low). The worst was a magnetic solute, too low by a factor of 4.9 in r²SCAN, but within a quarter in three other functionals. The main method differed from 6 less certain values, among them Ru's only two, by a factor of 2.3 on average. We found no measurement for Rh, Ir or a compound.", "host": {"formula": "VSi2", "structure": "C40", "space group": "P6_222 (180)", "a, b and c in r²SCAN, Å": [4.529, 4.529, 6.33]}, "defects": [{"defect": "O between the sites", "the added resistivity in the dilute limit, in µΩ·cm per at.%, as a mean over directions": {"r²SCAN": 49.3, "PBEsol": 45.8, "RPBE": 47.0, "LAK": 50.9}, "the methods' range, as % of their mean": 11, "that resistivity along each axis, in r²SCAN": {"a": 56.9, "c": 34.0}, "that resistivity from the small cell, in r²SCAN": {"relaxed": 47.8}, "the relaxed defect, in r²SCAN": {"nearest atoms' distances from it, Å (and those of their sites in the perfect crystal)": ["1 Si at 1.69 (1.34)", "1 Si at 1.73 (1.58)", "1 V at 1.95 (1.76)", "1 V at 1.98 (1.88)"], "largest move of a host atom, Å": 0.39, "swelling of the crystal at a fixed number of sites, Å³, from the stress": 11.9, "Bader charge, e": -1.71, "host atoms' median Bader charges, e": {"V": 0.88, "Si": -0.44}}, "search": {"starts": 12, "of which ended in this form": 1, "next lowest ends, in r²SCAN": [{"eV higher, in the large cell": 0.04, "nearest atoms": {"Si": 2, "V": 1}, "shortest distance, Å": 1.71}, {"eV higher, in the large cell": 0.13, "nearest atoms": {"Si": 2, "V": 2}, "shortest distance, Å": 1.77}, {"eV higher, in the large cell": 0.19, "nearest atoms": {"Si": 2}, "shortest distance, Å": 1.65}]}, "doubts": ["Some of these results are doubtful; see the notes after them."], "notes_on_the_results": {"doubts": ["Defects add very much in this crystal, as they do in semimetals. The value is only the slope at vanishing concentration, with the pure, cold crystal's Fermi level. A whole at.% would shift and blur the bands, and may add far less, as it may at room temperature."]}}, {"defect": "O bound to a vacancy on the V site", "the added resistivity in the dilute limit, in µΩ·cm per at.%, as a mean over directions": {"r²SCAN": 78.0, "PBEsol": 71.6, "RPBE": 74.4, "LAK": 82.1}, "the methods' range, as % of their mean": 14, "that resistivity along each axis, in r²SCAN": {"a": 93.2, "c": 47.7}, "that resistivity from the small cell, in r²SCAN": {"relaxed": 78.3, "with the host's atoms left on their sites": 72.9}, "the relaxed defect, in r²SCAN": {"nearest atoms' distances from it, Å (and those of their sites in the perfect crystal)": ["1 Si at 1.74 (1.54)", "1 Si at 1.82 (1.82)", "1 Si at 1.87 (1.94)"], "largest move of a host atom, Å": 0.21, "distance from the site's middle, Å": 1.24, "swelling of the crystal at a fixed number of sites, Å³, from the stress": 3.3, "Bader charge, e": -1.77, "host atoms' median Bader charges, e": {"V": 0.88, "Si": -0.44}}, "search": {"starts": 7, "of which ended in this form": 6, "next lowest ends, in r²SCAN": [{"eV higher, in the small cell": 0.22, "nearest atoms": {"Si": 2}, "shortest distance, Å": 1.71}]}, "doubts": ["Some of these results are doubtful; see the notes after them."], "notes_on_the_results": {"doubts": ["Defects add very much in this crystal, as they do in semimetals. The value is only the slope at vanishing concentration, with the pure, cold crystal's Fermi level. A whole at.% would shift and blur the bands, and may add far less, as it may at room temperature."]}}, {"defect": "O bound to a vacancy on the Si site", "the added resistivity in the dilute limit, in µΩ·cm per at.%, as a mean over directions": {"r²SCAN": 67.7, "PBEsol": 59.8, "RPBE": 62.6, "LAK": 74.2}, "the methods' range, as % of their mean": 22, "that resistivity along each axis, in r²SCAN": {"a": 76.7, "c": 49.7}, "that resistivity from the small cell, in r²SCAN": {"relaxed": 66.4, "with the host's atoms left on their sites": 65.0}, "the relaxed defect, in r²SCAN": {"nearest atoms' distances from it, Å (and those of their sites in the perfect crystal)": ["1 Si at 1.71 (1.56)", "1 V at 1.90 (1.83)"], "largest move of a host atom, Å": 0.18, "distance from the site's middle, Å": 1.15, "swelling of the crystal at a fixed number of sites, Å³, from the stress": 2.2, "Bader charge, e": -1.47, "host atoms' median Bader charges, e": {"V": 0.88, "Si": -0.44}}, "search": {"starts": 10, "of which ended in this form": 2, "next lowest ends, in r²SCAN": [{"eV higher, in the small cell": 0.29, "nearest atoms": {"Si": 1}, "shortest distance, Å": 1.71}, {"eV higher, in the small cell": 2.18, "nearest atoms": {"Si": 1, "V": 2}, "shortest distance, Å": 1.72}, {"eV higher, in the small cell": 2.82, "nearest atoms": {"Si": 1, "V": 1}, "shortest distance, Å": 1.69}]}, "doubts": ["Some of these results are doubtful; see the notes after them."], "notes_on_the_results": {"doubts": ["Defects add very much in this crystal, as they do in semimetals. The value is only the slope at vanishing concentration, with the pure, cold crystal's Fermi level. A whole at.% would shift and blur the bands, and may add far less, as it may at room temperature."]}}], "where it sits": {"about": "Each place's energy over the lowest one's, in eV, with any host atom that it replaces returned to the crystal. Vibrations are left out, and this doesn't say how much dissolves. The energies depend on the host's chemical potentials, and are given at the two outer bounds, where one of its own point defects costs nothing. A compound that forms a second phase first can stop an eV or more short of either. A functional is left out if those defects lack it, or if in it they would form by themselves. A place that is lowest at both bounds is lowest at any composition, and otherwise these don't settle it.", "at the bound that is rich in V": {"between the sites": {"r²SCAN": 0.51, "PBEsol": 0.43, "RPBE": 0.54}, "bound to a vacancy on the V site": {"r²SCAN": 2.21, "PBEsol": 2.16, "RPBE": 2.05}, "bound to a vacancy on the Si site": {"r²SCAN": 0.0, "PBEsol": 0.0, "RPBE": 0.0}}, "at the bound that is rich in Si": {"between the sites": {"r²SCAN": 1.81, "PBEsol": 1.81, "RPBE": 1.73}, "bound to a vacancy on the V site": {"r²SCAN": 0.0, "PBEsol": 0.0, "RPBE": 0.0}, "bound to a vacancy on the Si site": {"r²SCAN": 3.05, "PBEsol": 3.15, "RPBE": 2.82}}, "halfway between those": {"between the sites": {"r²SCAN": 0.05, "PBEsol": 0.04, "RPBE": 0.11}, "bound to a vacancy on the V site": {"r²SCAN": 0.0, "PBEsol": 0.0, "RPBE": 0.0}, "bound to a vacancy on the Si site": {"r²SCAN": 0.42, "PBEsol": 0.5, "RPBE": 0.39}}}, "series": ["The resistivity of O between the sites in conductors for wiring (those whose own defects typically add over 60 µΩ·cm per at.%)", "The resistivity of foreign atoms between the sites of VSi2", "The resistivity of O in place of an atom in conductors for wiring (those whose own defects typically add over 60 µΩ·cm per at.%)", "The resistivity of foreign atoms on the V site of VSi2", "The resistivity of foreign atoms on the Si site of VSi2"], "structures, in r²SCAN": {"crystal": {"primitive vectors, Å": [[4.5288, 0.0, 0.0], [-2.2644, 3.9221, 0.0], [0.0, 0.0, 6.3297]], "atoms, Å": ["V -1.1322 1.961 1.0549", "V 1.1322 1.961 5.2747", "V 2.2644 0 3.1648", "Si 2.2644 2.6445 3.1648", "Si -1.158 3.2833 5.2747", "Si 1.158 3.2833 1.0549", "Si 0 1.2775 3.1648", "Si 3.4224 0.6388 5.2747", "Si 1.1064 0.6388 1.0549"], "supercell, in primitive vectors": [[3, 0, 0], [0, 3, 0], [0, 0, 3]]}, "O between the sites": {"place in the crystal, Å": [-0.692, 2.102, 5.692], "nearest atoms, from there": ["O 0 0 0", "Si -0.697 1.404 -0.633", "Si -0.458 -1.594 -0.491", "V -0.443 -0.156 1.896", "V 1.922 -0.159 -0.43", "Si 0.721 -0.821 -2.594", "V -2.816 -0.108 -0.44", "Si 1.913 1.211 1.74", "Si 1.826 -1.484 1.738", "Si -0.465 2.47 1.71", "Si 1.836 2.44 -0.415", "Si -1.614 0.483 -2.589", "Si -0.395 -2.725 1.7", "V 0.7 1.838 -2.582", "Si 1.797 -2.736 -0.401", "Si -2.665 1.189 1.693", "Si -2.721 -1.458 1.683", "V -1.574 -2.099 -2.539", "Si -2.801 2.505 -0.395", "V -0.441 3.781 -0.403", "Si -2.764 -2.732 -0.42", "Si 2.971 0.555 -2.544", "Si 0.718 -0.845 3.868", "V -0.439 -4.08 -0.409", "Si -1.604 0.566 3.864", "V 0.689 1.799 3.817", "Si 4.085 1.186 -0.425"]}, "O bound to a vacancy on the V site": {"place in the crystal, Å": [-1.132, 1.961, 1.055], "nearest atoms, from there": ["O 0.767 -0.947 0.221", "Si 1.015 -0.619 2.042", "Si 0.043 1.225 -2.053", "Si -1.1 0.598 2.087", "Si -0.04 -1.24 -2.187", "Si -0.011 2.574 0.018", "Si -2.221 1.301 -0.017", "Si 0.01 -2.592 0.062", "Si -2.293 -1.316 0.019", "Si 2.305 1.379 -0.029", "Si 2.43 -1.358 -0.076", "V -2.27 -0.007 -2.125", "V 1.138 1.963 2.129", "V 2.32 0.027 -2.196", "V -1.193 -2.005 2.194", "Si 3.35 0.663 2.093", "Si 2.216 -2.582 -2.112", "Si -2.223 2.586 -2.113", "Si -1.125 3.221 2.113", "Si 1.136 -3.216 2.114", "Si -2.288 -2.58 -2.1", "Si -3.399 -0.694 2.117", "Si 2.298 2.61 -2.13", "V 0.002 -3.865 -2.066", "Si -1.117 0.695 -4.218", "Si -0.038 1.31 4.223"]}, "O bound to a vacancy on the Si site": {"place in the crystal, Å": [2.264, 2.645, 3.165], "nearest atoms, from there": ["O -0.977 -0.542 0.29", "Si 1.101 0.63 2.049", "Si 0.024 2.483 0.015", "Si -1.076 0.622 -2.156", "Si 2.173 -1.246 0.006", "V -0.035 -2.546 -0.008", "V -2.236 1.225 0.006", "V -1.137 -0.67 2.183", "V 1.152 -0.685 -2.177", "V 2.314 1.307 0", "Si -2.35 -1.472 -0.116", "Si 1.096 1.871 -2.07", "Si -1.09 1.929 2.122", "Si 1.184 -1.993 2.123", "Si -1.138 -1.997 -2.179", "V -1.127 3.236 -2.102", "V 1.142 3.262 2.116", "Si 1.154 -3.271 -2.111", "Si -1.161 -3.283 2.123", "V 3.417 -0.682 2.121", "V -3.405 -0.687 -2.143", "Si 3.435 0.645 -2.113", "Si -3.434 0.634 2.126", "Si 1.103 0.643 -4.238", "Si 3.354 -1.997 -2.088", "V 1.125 -0.68 4.23"]}}, "run_times": ["r²SCAN relaxation of the perfect crystal in our DFT code (9 atoms): 11 s on 8 vCPUs (AMD EPYC).", "r²SCAN relaxations from several starts, without symmetry, in our DFT code, 4 runs (72 to 73 atoms): 461 to 4,134 s each on 16 vCPUs (AMD EPYC, Intel Xeon, Intel Xeon 6975P-C).", "r²SCAN relaxation in our DFT code, in which at least one calculation stopped for want of memory, 3 runs: 256 to 806 s each on 16 vCPUs (AMD EPYC, Intel Xeon).", "r²SCAN relaxation in our DFT code, 3 runs (243 to 244 atoms): 31 to 44 s each on one H100.", "r²SCAN relaxation in our DFT code, 3 runs (244 atoms): 554 to 697 s each on 16 vCPUs (AMD EPYC).", "r²SCAN search for lower electronic states in our DFT code, 3 runs (72 to 73 atoms): 933 to 3,661 s each on 16 vCPUs (AMD EPYC 9755, Intel Xeon, Intel Xeon 6975P-C).", "PBEsol stresses of the perfect crystal, for its volume, in our DFT code (9 atoms): 23 s on 8 vCPUs (AMD EPYC).", "PBEsol search for lower electronic states in our DFT code, 3 runs (72 to 73 atoms): 160 to 714 s each on 16 vCPUs (AMD EPYC, Intel Xeon).", "RPBE stresses of the perfect crystal, for its volume, in our DFT code (9 atoms): 23 s on 8 vCPUs (AMD EPYC).", "RPBE search for lower electronic states in our DFT code, 3 runs (72 to 73 atoms): 238 to 357 s each on 16 vCPUs (AMD EPYC, Intel Xeon, Intel Xeon 6975P-C).", "r²SCAN residual resistivity in our DFT code, in which at least one calculation stopped for want of memory, 3 runs: 85 to 104 s each on 16 vCPUs (AMD EPYC, AMD EPYC 9R45).", "r²SCAN residual resistivity in our DFT code, 3 runs (243 to 244 atoms): 55 to 60 s each on one H100.", "PBEsol residual resistivity in our DFT code, in which at least one calculation stopped for want of memory, 3 runs: 77 to 124 s each on 16 vCPUs (AMD EPYC, Intel Xeon, Intel Xeon 6975P-C).", "PBEsol residual resistivity in our DFT code, 3 runs (243 to 244 atoms): 46 to 48 s each on one H100.", "RPBE residual resistivity in our DFT code, in which at least one calculation stopped for want of memory, 3 runs: 97 to 254 s each on 16 vCPUs (AMD EPYC, Intel Xeon).", "RPBE residual resistivity in our DFT code, 3 runs (243 to 244 atoms): 55 to 56 s each on one H100.", "LAK stresses of the perfect crystal, for its volume, in our DFT code (9 atoms): 27 s on 8 vCPUs (AMD EPYC).", "LAK residual resistivity in our DFT code, in which at least one calculation stopped for want of memory, 3 runs: 135 to 293 s each on 16 vCPUs (Intel Xeon).", "LAK residual resistivity in our DFT code, 3 runs (243 to 244 atoms): 54 to 70 s each on one H100.", "r²SCAN residual resistivity in our DFT code, 5 runs (72 to 73 atoms): 150 to 190 s each on 16 vCPUs (AMD EPYC).", "r²SCAN single point on the perfect supercell in our DFT code, 2 runs (72 to 243 atoms): 14 to 76 s each on 16 vCPUs (AMD EPYC).", "PBEsol single point on the perfect supercell in our DFT code (243 atoms): 58 s on 16 vCPUs (AMD EPYC).", "RPBE single point on the perfect supercell in our DFT code (243 atoms): 62 s on 16 vCPUs (AMD EPYC).", "r²SCAN stresses of the perfect crystal, for its volume, in our DFT code (9 atoms): 35 s on 8 vCPUs (AMD EPYC)."]}